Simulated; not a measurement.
{"step": "AlBr2Cl* → AlBr2* + Cl*", "face": "Al₃Sc(111)", "about": "Part of a network of reactions for the thermal atomic layer deposition of Al3Sc on itself. The slab was cut from the crystal at rev-vdW-DF2's lattice (a = 4.094 Å), and is 7.3 Å thick, with its lowest 50% of atoms held and Al and Sc outermost. In rev-vdW-DF2 it had the lowest surface energy of 9 endings of 5 low-index faces that aren't polar, each in its smallest cell, at chemical potentials midway between those of the film's equilibria with its two neighbouring solids. In rev-vdW-DF2's tests of this slab with Cl, CO and an adatom, a finer k-mesh than the energies' moved an energy of adsorption by up to 0.03 eV (2.3%), a wider cell (where the site was the same) by 0.04 eV (2.8%), and more held layers by 0.11 eV (7.6%), where the percentages are of those energies' mean size.", "method": "Plane-wave PAW DFT in our DFT code. rev-vdW-DF2 made the structures and vibrations, from starts that learned potentials proposed, and r²SCAN+rVV10, optB88-vdW and RPBE are single points on those structures. optB88-vdW is close kin to rev-vdW-DF2, so their agreement shows little, and RPBE has no dispersion, so it binds large fragments too weakly. A star marks what is adsorbed. Each fragment is alone in its cell on a clean face, where a film that grows is crowded and rough. Energies are electronic, with no zero-point energy unless they say so. The slab is Al48Sc16, with its lowest 32 atoms held, in a cell of 1.16 nm² by 25 Å, with a dipole correction. Its k-mesh is 2×2 shifted for structures and 3×3 shifted for energies, which are extrapolated from a Gaussian smearing of 0.2 eV. Each energy had a search for lower electronic states. rev-vdW-DF2's also tested for a magnet, and the other methods have spin only where it found one. Wavenumbers are with the slab held still, so by the reduced mass the stretch of a bond to one of its atoms is too low, by up to about half where that atom is much the lighter. Reactants and products are each at their lowest found, and apart, from runs that aren't among those timed here. Free molecules and solids were relaxed in rev-vdW-DF2 too, in cells and meshes of their own, and each method has one cutoff for them and the slab. Atoms count as bonded within 1.22 times the sum of their covalent radii plus 0.1 Å, and hollows of different stacking aren't told apart.", "search": "The learned potential PET-MAD began 18 scans and 40 guesses with the bonds half made, and refined the lowest, which it also tried at 24 other places. Another learned potential climbed from 32 copies of the lowest tops. DFT tried 4 of the lowest paths, and a lower one may exist. Moves between sites and conformers are taken to be faster than the step. One calculator jumped between all these structures, which is the likely cause of any warning on its trajectory's energy.", "known_errors": ["Against 15 barriers of small molecules on Ru, Rh, Ir and NiAl, derived from measurements (three are those of functionals that match molecular beams, one of them RPBE), the mean absolute error was 0.41 eV (46% of the mean size) in rev-vdW-DF2, 0.50 (55%) in r²SCAN+rVV10, 0.35 (39%) in optB88-vdW and 0.16 (18%) in RPBE. On average rev-vdW-DF2 put the 7 from the gas 0.56 eV (77%) too low, the 5 splittings on the surface 0.29 eV (31%) too low and the 3 recombinations 0.28 eV (22%) too high. In rev-vdW-DF2, 29 differences between them of over 0.2 eV (0.87 on average) were 58% off, and 86% had the right sign. So rev-vdW-DF2 missed our pass mark (0.2 eV and 25%, with differences under 50% off and 85% right in sign). RPBE met it. Trends between faces are barely tested. No measured case had a halogen, a precursor or a large ligand, or was on Mo or a silicide.", "In all 26 whole reactions that were checked against tabulated enthalpies (of metal halides, carbonyls and RuO₄), all four methods put the way from the gaseous precursor to the film too far uphill, by a mean 1.6 to 1.9 eV a molecule (47% to 57% of the mean size). Their spread doesn't show this error, and how it's shared among the steps is unknown.", "A random 162 steps were searched again on PET-MAD alone, about three times as hard and from another seed. In rev-vdW-DF2 its top was over 0.1 eV lower (about 14% of a typical barrier) in 24, and that much higher in 11. Only 10 of the lower ones were converged saddles that lead to the products, and those were at most 0.5 eV lower.", "As a test of the program alone, VASP made r²SCAN+rVV10 single points on the same structures for 1099 steps of smaller fragments without spin. Its barriers differed from our DFT code's by a mean 0.004 eV (0.6% of their mean size), and by at most 0.03."], "outcome": "The top is a saddle that was converged on DFT's forces, with a negative curvature along its mode. DFT relaxations from its two sides gave the structures before and after it. Those could stop at 0.05 eV/Å, so either may be a shelf and no true minimum.", "top_above_the_reactants_eV": {"rev-vdW-DF2": 0.2, "r²SCAN+rVV10": 0.25, "optB88-vdW": 0.21, "RPBE": 0.23, "range": "0.05 eV, 22% of their mean size (0.05 eV without RPBE)"}, "top_above_the_free_molecule_eV": {"rev-vdW-DF2": -1.8, "r²SCAN+rVV10": -1.79, "optB88-vdW": -1.82, "RPBE": -0.8, "range": "1.02 eV, 66% of their mean size (0.03 eV without RPBE)", "signs": "agree"}, "reaction_energy_eV": {"rev-vdW-DF2": -0.13, "r²SCAN+rVV10": -0.15, "optB88-vdW": -0.12, "RPBE": -0.15, "range": "0.03 eV, 22% of their mean size (0.03 eV without RPBE)", "signs": "agree"}, "rates": {"about": "By transition-state theory, at kT/h over the highest in free energy of the top and the two sides, with no tunnelling, diffusion or count of equivalent paths. Where two fragments meet, a constant is per site, and is to be multiplied by both coverages. The adsorbate's atoms vibrate harmonically on a rigid slab, with imaginary modes and those under 50 cm⁻¹ raised to that, which understates the entropy of what is loosely bound.", "°C": [200, 300, 400], "forward": {"rev-vdW-DF2_zero_point_change_to_the_top_eV": -0.01, "rev-vdW-DF2_prefactor_over_the_top_at_300_°C_per_s": "2.5e+12", "log10_rate_constant_per_s": {"rev-vdW-DF2": [10.4, 10.7, 11.0], "r²SCAN+rVV10": [9.8, 10.3, 10.6], "optB88-vdW": [10.3, 10.7, 10.9], "RPBE": [10.0, 10.4, 10.7], "range": [0.6, 0.4, 0.4], "range_without_RPBE": [0.6, 0.4, 0.4]}}, "backward": {"rev-vdW-DF2_zero_point_change_to_the_top_eV": -0.01, "rev-vdW-DF2_prefactor_over_the_top_at_300_°C_per_s": "3.5e+12", "log10_rate_constant_per_s": {"rev-vdW-DF2": [9.1, 9.7, 10.2], "r²SCAN+rVV10": [8.4, 9.1, 9.6], "optB88-vdW": [9.1, 9.7, 10.2], "RPBE": [8.6, 9.3, 9.8], "range": [0.7, 0.6, 0.6], "range_without_RPBE": [0.7, 0.6, 0.6]}}, "from_the_gas": {"about": "Of an ideal gas that is trapped at every collision, and then either leaves or takes this step, on 15 sites a nm².", "collisions_per_site_and_s_at_10_Pa": [5400.0, 4900.0, 4500.0], "log10_chance_per_collision": {"rev-vdW-DF2": [0.0, 0.0, 0.0], "r²SCAN+rVV10": [0.0, 0.0, 0.0], "optB88-vdW": [0.0, 0.0, 0.0], "RPBE": [0.0, 0.0, 0.0], "range": [0.0, 0.0, 0.0], "range_without_RPBE": [0.0, 0.0, 0.0]}}}, "in_rev-vdW-DF2": {"apart": {"AlBr2Cl*": "Al to 2 Al and 1 Sc; Br to 1 Al and 1 Sc; Br to 1 Sc", "AlBr2*": "Al to 2 Al and 1 Sc; Br to 1 Sc", "Cl*": "Cl to 1 Al and 1 Sc"}, "along_the_path": {"before": {"eV_against_the_top_on_the_structures_mesh": -0.08, "parting_Al1–Cl4_Å": 2.36, "bonded": "Al to 2 Al and 1 Sc; Br to 1 Sc; Cl to 1 Sc"}, "top": {"eV_against_the_top_on_the_structures_mesh": 0.0, "parting_Al1–Cl4_Å": 2.88, "bonded": "Al to 2 Al and 1 Sc; Br to 1 Sc; Cl to 2 Al and 1 Sc"}, "after": {"eV_against_the_top_on_the_structures_mesh": -0.05, "parting_Al1–Cl4_Å": 3.58, "bonded": "Al to 2 Al and 1 Sc; Br to 1 Sc; Cl to 1 Al and 1 Sc"}}, "at_the_top": {"bonds_to_the_slab_Å": {"Al1–Al(s)": [2.6, 3.0], "Al1–Sc(s)": [2.99], "Br2–Sc(s)": [2.84], "Cl4–Sc(s)": [2.55], "Cl4–Al(s)": [2.79, 2.83]}, "own_bonds_Å": {"Al1–Br2": 2.4, "Al1–Br3": 2.28}, "bader_charge_e": -1.25, "bader_charges_e": {"Al1": 1.05, "Br2": -0.77, "Br3": -0.75, "Cl4": -0.78}, "work_function_eV": {"clean": 4.43, "with_it": 4.94}, "d_band_centre_of_the_bonded_atoms_when_clean_eV": 1.95, "largest_move_of_a_slab_atom_Å": 0.21, "wavenumbers_cm-1": "36i 28 32 40 52 66 98 101 139 205 300 412", "structure_Å": "Al1 0.00 0.00 2.14; Br2 2.25 -0.54 2.80; Br3 -1.34 -0.31 3.96; Cl4 -0.96 2.71 1.98; Sc(s) 1.94 -0.71 -0.02; Al(s) -1.02 -0.78 -0.13; Al(s) 0.62 1.79 -0.19; Sc(s) -0.95 4.24 -0.06; Al(s) -2.51 1.72 -0.11"}}, "notes": ["No barrier was sought between the gas and its adsorbed state."], "run_times": ["a search for a fragment's poses with the learned potential PET-MAD (68 atoms): 495 s on 16 vCPUs (AMD EPYC).", "a search for a step's saddles with the learned potential PET-MAD (68 atoms): 333 s on 16 vCPUs (AMD EPYC).", "rev-vdW-DF2 search for a saddle and its ends in our DFT code, with the learned potential PET-MAD choosing the steps, 2 runs (68 atoms): 175 to 387 s each on 16 vCPUs (AMD EPYC).", "rev-vdW-DF2 relaxation of a slab in our DFT code (64 atoms): 17 s on 16 vCPUs (AMD EPYC).", "rev-vdW-DF2 single point on a slab in our DFT code, with a search for lower electronic states, 3 runs (64 to 68 atoms): 14 to 143 s each on 16 vCPUs (AMD EPYC).", "r²SCAN+rVV10 single point on a slab in our DFT code, with a search for lower electronic states, 2 runs (64 to 68 atoms): 59 to 96 s each on 16 vCPUs (AMD EPYC).", "optB88-vdW single point on a slab in our DFT code, with a search for lower electronic states, 2 runs (64 to 68 atoms): 23 to 31 s each on 16 vCPUs (AMD EPYC).", "RPBE single point on a slab in our DFT code, with a search for lower electronic states, 2 runs (64 to 68 atoms): 12 to 17 s each on 16 vCPUs (AMD EPYC).", "searches for saddles and their ends with a learned potential, and not DFT (68 atoms): 15 s on one shared H100.", "rev-vdW-DF2 force constants of an adsorbate by finite differences in our DFT code (68 atoms): 179 s on 16 vCPUs (AMD EPYC)."]}